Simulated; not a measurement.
{"formula": "CaRu2Zn3", "space_group": "P6/mmm", "property": "optical response and colour of a metal", "method": {"name": "r²SCAN", "program": "dft", "known_error": "In our tests on 21 metals, its reflectance near 633 nm missed the measured one by 4 percentage points in the median, but by 19 to 28 in copper, TiN and AuAl₂, and in an earlier test by 38 in VN."}, "notes": ["The spectrum is that of independent particles, without local fields or spin–orbit coupling. The free electrons' damping isn't calculated, but taken as 0.1 eV. The transitions between bands are smeared by 0.1 eV, and their lifetimes, which would smooth peaks and dips, are left out.", "A reflectance is a flat surface's at normal incidence, and the colour is that of its mirror reflection in daylight. They and ε are means over polarisations. The film is free-standing and has that mean ε, and the sunlight is AM1.5G. The sphere is far smaller than the wavelength, and a value for a range is a mean over photon energy. The dip is the lowest clear local minimum from 390 to 750 nm, and its place is only rough.", "The lowest plasmon is taken as the first energy at which ε₁ rises through zero with an ε₂ under 2, or under 5 if that zero is sharp. The strongest peak of energy loss can lie far higher. Over 8 eV ε₁ often grazes zero, so the plasmon can be many eV wide, and another zero could have counted. Its energy hasn't been tested against measurement."], "structure": {"cell": {"a": 5.246, "c": 4.165}, "sites": [["Ca", "1a", 0, 0, 0], ["Ru", "2c", "1/3", "2/3", 0], ["Zn", "3g", 0.5, 0, 0.5]], "relaxed_in": "r²SCAN", "starting_structure": "a calculated one from the Alexandria database"}, "values": {"unscreened_plasma_energy_of_free_electrons_eV": 4.27, "least_unscreened_plasma_energy_over_polarisations_eV": 2.56, "polarisation_of_plasmon_and_onset": "along c", "lowest_plasmon_eV": 12.31, "interband_onset_eV": null, "reflectance_percent": {"450 nm": 49, "550 nm": 52, "633 nm": 55, "650 nm": 56}, "permittivity_at_633_nm": {"ε1": -3.5, "ε2": 16}, "dip_in_reflectance": {"wavelength_nm": 410, "reflectance_percent": 43}, "interband_ε2": {"0.5 eV": 78, "0.75 eV": 42, "1 eV": 36, "1.25 eV": 22, "1.5 eV": 18, "2 eV": 16, "3 eV": 11, "5 eV": 4.3}, "plasmonic_quality_−ε1/ε2_at_633_nm": 0.21, "colour_CIELAB": {"L*": 77, "a*": 1, "b*": 3, "C*": 3}, "sunlight_absorbed_by_an_opaque_piece_percent": 40, "daylight_through_a_10_nm_film_percent": 29, "width_of_hyperbolic_range_eV": 0.0, "absorption_of_a_small_sphere_in_water_um2_per_um3": {"400 to 700 nm": 19, "700 to 1350 nm": 5.6}, "mean_interband_ε2_from_800_to_2500_nm": 35}, "ground_state": {"method": "r²SCAN", "program": "dft", "energy_above_hull_meV_per_atom": 69, "magnetic_order": "none"}, "notes_on_the_results": {"notes": ["The free electrons' plasma energy is 4.27 eV (2.6 across c and 6.5 along c). The plasmon is given for light polarised along c, where the crystal conducts best. That polarisation's ε₁ first rises through zero at 6.24 eV, but with an ε₂ of 2.1 that is too damped to count as a plasmon. With such a loss a zero counts only if its width is under a fifth of its energy, and this one's width is 2.63 eV. The lowest zero that is sharp, or has little loss, is the plasmon at 12.31 eV.", "Up to 8 eV, the mean ε₂ of the transitions between bands has a local peak of 6.5 at 7.6 eV. For light polarised along c, the ε₂ of the transitions between bands is already over 1 at 0.3 eV, the lowest energy that is looked at, so no onset is given. A clear window, in which it stays under 1 just above the plasmon, is looked for only where the plasmon lies under 5 eV.", "At 633 nm, depending on the polarisation, it reflects 54% across c and 59% along c, a contrast of 5 points.", "Between 0.5 and 5 eV, a small sphere of it in water absorbs with its most prominent peak at 4.74 eV, where its cross-section for each volume is 124 μm² per μm³ and ε is −3.6 + 2.2i for the polarisation that absorbs most. The sphere's plasmon needs ε₁ near −3.5 and a small ε₂.", "From 0.3 eV, the lowest energy that is looked at, to 1.03 eV, ε₁ is negative for one polarisation and positive for another, and that is the widest of several such stretches. But to count as hyperbolic it has to be larger in size than ε₂ in both, and no such range is 0.05 eV wide. Within that stretch it comes nearest at 0.35 eV, where ε is 14 + 83i across c and −246 + 237i along c."]}, "run_times": {"this_property": ["r²SCAN single point with independent-particle optics (6 atoms, 891 k-points, 87 bands, k·p interpolation between the k-points): 62 s on 4 vCPUs (AMD EPYC)."]}}